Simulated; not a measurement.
{"formula": "Sr2CoTaO6", "space_group": "Fm-3m", "property": "point defect", "of": {"defect": "Yb on Sr's site"}, "method": {"name": "r²SCAN supercell at one k-point, searched from several starting structures in PBEsol, corrected for its size, and set against HSE06's band edges", "program": "VASP 6.6.1, with our DFT code for the band edges and the permittivity, and pydefect 0.10.1 for the correction", "known_error": "Levels of a 4f shell weren't checked against measurement, but in r²SCAN Eu's lay 1.1 and 2.9 eV nearer the valence band, in two crystals, than an empirical model of spectra puts them; formation energies were 0.5 eV off for Schottky and Frenkel pairs, nearly all in halides, and a like calculation of neutral oxygen vacancies was 0.8 eV off."}, "notes": ["The band edges are HSE06's, by our DFT code, 4.0 eV apart. Aligned by the mean electrostatic potential, HSE06's valence-band top lies 1.56 eV below r²SCAN's, and its conduction-band bottom 0.79 eV above r²SCAN's, whose gap is 1.62 eV with the supercell's settings. These values leave out spin–orbit coupling, which narrows the ground state's gap by 0.03 eV. Unless it is said below, a deep level stays put while those edges move, so its depth changes by that edge's shift.", "An electron that might trap itself beside it wasn't sought. Only the nearest neighbours are listed, so longer bonds may be left out. The host's Co may turn high-spin beside a defect, which wasn't sought, so lower states may have been missed.", "The remaining notes are on the crystal's structure and ground state.", "The gap in r²SCAN is typically 20 to 30% too narrow, by our tests."], "caution": "Some of these results are doubtful; see the notes after them.", "structure": {"cell": {"a": 7.765}, "sites": [["Sr", "8c", 0.25, 0.25, 0.25], ["Co", "4a", 0, 0, 0], ["Ta", "4b", 0.5, 0.5, 0.5], ["O", "24e", 0.2461, 0, 0]], "relaxed_in": "r²SCAN", "starting_structure": "a calculated one from the Open Quantum Materials Database"}, "values": {"stable_charges": null, "transition_levels": null, "formation_energy_with_fermi_level_at_valence_band_top_eV": null, "formation_energy_with_fermi_level_in_mid_gap_eV": null}, "ground_state": {"method": "r²SCAN", "program": "our DFT code", "energy_above_hull_meV_per_atom": 0, "magnetic_order": "none"}, "notes_on_the_results": {"notes": ["Charges from +2 to −2 were calculated, in a supercell of 60 atoms whose images lie 9.5 Å apart. There, at one mean-value k-point, away from Γ, VASP relaxed 16 defect structures with PBEsol, and then, with r²SCAN, the best at each charge that the defect held. A relaxation stops, often at its first step in the second functional, once it is predicted to gain under 4 meV more in the first or 8 meV in the second, and that gain is counted. One that runs out of steps may have up to 50 meV left. The size correction (after Kumagai and Oba) uses a static permittivity of 21.", "The defect's levels aren't settled, since at a charge of +2, +1, 0, −1 and −2 a run didn't finish or didn't settle.", "The study goes on without counting those runs of the defect, so none of the numbers below is settled. That leaves no calculated state at a charge of 0 and −1, though one there may be stable. It may lie far lower, so any formation energy below may be far too high, and any charge beyond those that were calculated is a guess. As the Fermi level rises through the gap, the defect's charge goes from +1 to 0. (+1/0) isn't settled: at a charge of 0, a state that holds its electron may be missing. It isn't known whether the defect can turn negative.", "At a charge of +1, with one unpaired electron and 69% of the atoms' spin on one Yb, it has 12 O at 2.64 to 2.71 Å, where Sr had 12 O at 2.75 Å.", "Formation energy, not settled: 1.17 eV with the Fermi level in mid-gap (−0.82 eV at the valence-band top and 3.13 eV or less at the conduction-band bottom), under the conditions of growth that favour the defect most, with chemical potentials, counted from the elements at 0 K, of −5.45 eV for Yb and −3.95 eV for Sr, in equilibrium with elemental Co, solid Sr₅Ta₄O₁₅ from the Materials Project, solid Co₃O₄ from the Materials Project and solid Sr₂YbTaO₆ from the Materials Project. Where the energy is below zero, the defect would form until it had moved the Fermi level.", "At a charge of +2, +1, 0, −1 and −2 at least one starting structure didn't settle, or rearranged the whole cell, and is left out. Where Yb has a partly filled d or f shell, its levels are less sure, since r²SCAN misplaces such a shell. Spin–orbit coupling is left out, though it is strong in the f shell of Yb.", "These further numbers aren't settled. A state at a charge of −2 isn't counted, since a carrier is too loosely held for this method to be trusted on its energy. If it is counted, then by r²SCAN's own states, at +2, +1 and −2, (+1/−2) lies 0.05 eV below the conduction-band bottom. A carrier in a wide orbital is counted from its band edge there, and moves with it from r²SCAN to HSE06. The energy of so spread an electron depends on the cell. At its one k-point, the perfect crystal's lowest empty level lies 0.25 eV above the conduction-band bottom."]}, "run_times": {"this_property": ["Our DFT code, r²SCAN single point (10 atoms, 5×5×5 k-mesh): 5 s on 4 vCPUs (AMD EPYC).", "Our DFT code, HSE06 single point with band energies (10 atoms, 5×5×5 k-mesh, bands at 1 k-point): 11 s on 16 vCPUs (AMD EPYC).", "Our DFT code, r²SCAN single point with band energies (10 atoms, 6×6×6 k-mesh, bands at 4 k-points): 6 s on 4 vCPUs (AMD EPYC).", "Our DFT code, r²SCAN DFPT Γ-point phonons, permittivity and Born charges with their ground state (10 atoms, 5×5×5 k-mesh, further k-points of its own for the field's response): 27 s on 16 vCPUs (AMD EPYC).", "pydefect, finite-size charge corrections, 10 runs: 2 to 3 s each on 4 vCPUs, summing to 25 s.", "Its runs, timed or not, include those on the perfect crystal, and any on an element, but not those behind its hull of competing phases."]}}